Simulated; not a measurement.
{"formula": "Sc2Hf3Co2", "space_group": "C2/m", "property": "magnetic ground state among collinear orders", "method": {"name": "r²SCAN", "program": "dft", "known_error": "On metals of V to Ni other than oxides and halides in our tests, it told rightly whether a magnet has a net moment or is an antiferromagnet in 82 of 96, made strong magnets' net moments 14% too large on average, and gave moments to 13 of 22 that have no magnetic order. Its competing phases and elements may have used any of our builds. Put on one zero, their energies agreed within 0.13 meV per atom in nine of ten, but about one magnetic run in fifty ended in another state."}, "notes": ["The moments are spins alone, and a site's is that within a sphere whose radius is about 0.4 of its atom's shortest bond.", "The values with spin–orbit coupling rest on a further run, with no atom moved and the spins started along c. All the others leave it out.", "r²SCAN puts the magnetic metals Cr, Fe and Co too low in energy beside many of their compounds, so one that has been made can seem unstable, most of all where that element is among its competing phases.", "Plain r²SCAN's moments in the antiferromagnetic metals that we tested were about right where the measured ones are large, but 1 to 2 μB too high where those are about 2 μB or less. Plain r²SCAN also gives moments, small or large, to many metals that have no magnetic order."], "caution": "Some of these results are doubtful; see the notes after them.", "values": {"magnetic_order": "antiferromagnetic", "kind_of_order_is_decided_in_this_method": true, "net_moment_μB_per_formula_unit": 0.0, "site_moments_μB": {"Sc": [0.03, -0.03], "Co": [0.97, -0.97]}, "with_spin_orbit": {"sizes_of_spin_moments_μB": {"Co": 0.96}}, "without_it_on_the_same_k_points": {"sizes_of_spin_moments_μB": {"Co": 0.97}}, "list_of_orders": [{"order": "the ground state's order (spins opposed in none of the Co–Co pairs at 3.25 Å, all at 4.13 Å, none at 4.21 Å and all at 5.16 Å)", "energy_meV_per_magnetic_atom": -11.2}, {"order": "parallel spins", "energy_meV_per_magnetic_atom": 0}, {"order": "spins opposed in none of the Co–Co pairs at 3.25 Å, all at 4.13 Å, all at 4.21 Å and none at 5.16 Å", "energy_meV_per_magnetic_atom": 1.5}, {"order": "spins opposed in none of the Co–Co pairs at 3.25 Å, none at 4.13 Å, all at 4.21 Å and all at 5.16 Å", "energy_meV_per_magnetic_atom": 16.6}, {"order": "spins opposed in all of the Co–Co pairs at 3.25 Å, all at 4.13 Å, half at 4.21 Å and half at 5.16 Å (0.7 μB on Co)", "energy_meV_per_magnetic_atom": 41}]}, "structure": {"cell": {"a": 11.207, "b": 3.251, "c": 8.217, "beta": 115.69}, "sites": [["Sc", "4i", 0.3447, 0, 0.1906], ["Hf", "2a", 0, 0, 0], ["Hf", "4i", 0.1182, 0, 0.4396], ["Co", "4i", 0.3277, 0, 0.7634]], "relaxed_in": "r²SCAN", "starting_structure": "a calculated one from the Alexandria database"}, "ground_state": {"method": "r²SCAN", "program": "dft", "energy_above_hull_meV_per_atom": 71}, "notes_on_the_results": {"notes": ["By their coarse meshes of k-points, the list's energies can be several meV off.", "Spins are parallel out to 3.25 Å, and opposed in all of the Co–Co pairs at 4.13 Å and in none at 4.23 Å. The spins form (001) layers 3.5 to 3.9 Å apart, two up and two down.", "This is the lowest state found from 15 collinear starts. The list's distances and energies, per Co, are from rougher runs with fewer k-points, on the structure relaxed from parallel spins. With the two compared states relaxed and with the full k-points, this state lies 12.8 meV per Co below parallel spins. The list leaves out further states, from +18.0 up."]}}